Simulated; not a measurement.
{"formula": "La2GeBrCl", "space_group": "P3m1", "property": "spin–orbit splittings at the band edges", "method": {"name": "r²SCAN with spin–orbit coupling", "program": "dft", "known_error": "In our tests on 11 semiconductors with no atom heavier than tellurium, r²SCAN's split-off energies were typically 5% under the measured ones (in Carrier and Wei, arXiv:cond-mat/0403409), while its gaps are usually too narrow, and its spin splittings have had only one test against measurement (Sakano et al., arXiv:1205.3005)."}, "notes": ["The bands, and so the gap, were made self-consistent with spin–orbit coupling, with no atom moved."], "caution": "The crystal's structure or ground state is in some doubt; see the notes after the results.", "values": {"r²SCAN_gap_without_the_coupling_eV": 0.62, "r²SCAN_gap_with_the_coupling_eV": 0.57, "valence_top_at": "Γ", "conduction_bottom_at": "M", "valence_spin_splitting_meV": 0, "valence_spin_splitting_coefficient_α_eV_Å": "under 0.05", "conduction_spin_splitting_meV": 0, "conduction_spin_splitting_coefficient_α_eV_Å": 0.06}, "structure": {"cell": {"a": 4.417, "c": 9.284}, "sites": [["La", "1a", 0, 0, 0], ["La", "1b", "1/3", "2/3", 0.3671], ["Ge", "1c", "2/3", "1/3", 0.1863], ["Br", "1a", 0, 0, 0.5585], ["Cl", "1b", "1/3", "2/3", 0.8436]], "relaxed_in": "r²SCAN+rVV10", "starting_structure": "a calculated one from the Open Quantum Materials Database"}, "ground_state": {"method": "r²SCAN+rVV10", "program": "dft", "energy_above_hull_meV_per_atom": 3, "magnetic_order": "none"}, "notes_on_the_results": {"notes": ["Without the coupling, neither edge is a threefold level that lies clear of the other bands, so no split-off energy is given.", "Spins at the valence edge: the band's two branches lie within 1 meV of each other. Near Γ they have no splitting that is linear in k, or one with a coefficient under 0.05 eV Å.", "Spins at the conduction edge: the band's two branches lie within 1 meV of each other. Near M they part by 2αk, with a linear coefficient α of 0.06 eV Å along [0 1 0] and next to nothing across it. The spins keep mostly to one axis, roughly along [2 1 1]. Their component along it makes up 96% of their squared length, with each direction of k weighted by its splitting squared. The points that are equivalent to it, or nearly, have other axes, and over them all the share is 43%. Rashba's pattern makes up 69% of the spins' squared length, with the same weights.", "The remaining notes are on the crystal's structure and ground state.", "At its size, the gap in r²SCAN+rVV10 is typically 20 to 40% too narrow, by our tests, and can be under half the real one."]}, "run_times": {"this_property": ["r²SCAN single point, 2 runs (5 atoms): 8 s (75 k-points) and 10 s (243 k-points) on 4 vCPUs (Intel Xeon).", "r²SCAN single point with band energies, 2 runs (5 atoms, 196 k-points): 11 s (bands at 22 k-points) and 16 s (bands at 113 k-points) on 4 vCPUs (Intel Xeon).", "r²SCAN+SOC single point with band energies (5 atoms, 108 k-points, with a search for the band edges over many further k-points): 26 s on 16 vCPUs (Intel Xeon).", "Together these used 9.9 vCPU-minutes."]}}